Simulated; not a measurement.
{"title": "Y in place of Al, by its depth in AlN(10-10)", "sort": "surface segregation", "process": "epitaxy on AlN from the vapour, or its doping, pretreatment or contamination", "equation": "Y (deep) + Al (shallow) → Y (shallow) + Al (deep)", "surface": "AlN(10-10): the unreconstructed m-plane. It is clean.", "series": [{"series": "surface segregation, as the dopant changes (its sublattice: cation sites; crystal: AlN; face: (10-10); cover: none)", "what_changes": "the dopant", "here": "Y"}, {"series": "surface segregation, as the crystal changes (dopant: Y; its sublattice: cation sites; face: (10-10); cover: none)", "what_changes": "the crystal", "here": "AlN"}, {"series": "surface segregation, as the face changes (dopant: Y; its sublattice: cation sites; crystal: AlN; cover: none)", "what_changes": "the face", "here": "(10-10)"}], "method": {"slab": "The slab has 10 atomic layers, and was built at the bulk's r²SCAN+rVV10 lattice constants. Its lowest two layers are held, as is the underside's ending of H. The top's reconstruction and cover were chosen, and weren't tested against others. The dopant was relaxed from the lattice's sites. No other form, such as an interstitial, was searched for. For this record DFT relaxed all but the 48 held atoms of the slab's 176 (Al₇₉YN₈₀H₁₆), in a periodic cell of 12.42 by 9.95 Å at 90° (1.23 nm²) that is 25 Å high.", "dft": "Plane-wave PAW DFT in our DFT code, with a cutoff of 510 eV (around which the plane waves fade out), a 2×2 mesh of k-points shifted from Γ by 0.5 and 0.5 of a step, Gaussian smearing of 0.02 eV and a dipole correction. Structures were converged on r²SCAN+rVV10's own forces, to 0.03 eV/Å unless a doubt says otherwise, by our optimiser, in which a learned potential only chooses the next point. Each energy is then a single point with a search for lower electronic states, magnetic ones included. The values in HSE06-D3(BJ), rev-vdW-DF2, RPBE and ωB97M-V are such single points on r²SCAN+rVV10's structures, and not those methods' own minima or saddles. RPBE has no dispersion term, so can put a state that dispersion binds, as it does a large adsorbed molecule, far too high.", "search": "Each slab was relaxed by DFT from the built lattice, with no search for rebuilt forms, so a lower form may exist."}, "known_errors": ["This sort of step missed our check against measurements. Against 6 measured segregation enthalpies on Si(001) and Ge(001), r²SCAN+rVV10 was off by 0.29 eV on average (53% of their mean size), and too low in 4. On the same structures the error was 0.30 eV (53%) in HSE06-D3(BJ), 0.26 eV (47%) in rev-vdW-DF2, 0.28 eV (51%) in RPBE. Of 9 differences over 0.3 eV between those cases, r²SCAN+rVV10 had the right sign in 8, and was off by 0.39 eV (72%) on average. The references are all one laboratory's, from growth that may not have reached equilibrium, and no compound was checked.", "On our structures, mostly of non-metals, VASP's single points repeated 133 of r²SCAN+rVV10's barriers to 0.008 eV on average (1% of their mean size), and 159 reaction energies to 0.012 eV (1%). A finer k-mesh moved such values by under 0.01 eV on average (under 1%), and by 0.17 eV at most.", "Segregation energies can depend more on the k-mesh than that average, where the dopant gives a carrier. A dopant can also give its carrier to the surface's own states, and its energy then needn't have levelled off by the deep reference's layer.", "Energies are electronic ones, extrapolated to no smearing, with no zero-point, thermal or entropy terms and no spin–orbit coupling. They hold for this slab and coverage, and the slab's size wasn't varied for this case."], "doubts": ["Some of these results are doubtful; see the notes after them."], "values": [{"quantity": "segregation energy to the top atomic layer", "definition": "The neutral slab's energy with the Y atom there, less that with it in the sixth atomic layer, so it's negative where the shallower site is favoured. There is one Y atom to 123 Å² of the face, so neither state is the dilute bulk's.", "eV": {"r²SCAN+rVV10": -2.38, "HSE06-D3(BJ)": -2.23, "rev-vdW-DF2": -2.28, "RPBE": -2.36, "ωB97M-V": -2.36}, "agreement": "The slab's 4 methods with dispersion agree on the sign, and span 0.15 eV, or 6% of r²SCAN+rVV10's value. RPBE, without dispersion, has the same sign as r²SCAN+rVV10."}, {"quantity": "segregation energy to the second atomic layer", "definition": "As for the value before, at this site.", "eV": {"r²SCAN+rVV10": -0.39, "HSE06-D3(BJ)": -0.33, "rev-vdW-DF2": -0.37, "RPBE": -0.44, "ωB97M-V": -0.38}, "agreement": "The slab's 4 methods with dispersion agree on the sign, and span 0.06 eV, or 15% of r²SCAN+rVV10's value. RPBE, without dispersion, has the same sign as r²SCAN+rVV10."}, {"quantity": "segregation energy to the third atomic layer", "definition": "As for the value before, at this site.", "eV": {"r²SCAN+rVV10": -0.48, "HSE06-D3(BJ)": -0.36, "rev-vdW-DF2": -0.48, "RPBE": -0.49, "ωB97M-V": -0.46}, "agreement": "The slab's 4 methods with dispersion agree on the sign, and span 0.12 eV, or 25% of r²SCAN+rVV10's value. RPBE, without dispersion, has the same sign as r²SCAN+rVV10."}, {"quantity": "segregation energy to the fourth atomic layer", "definition": "As for the value before, at this site.", "eV": {"r²SCAN+rVV10": -0.09, "HSE06-D3(BJ)": -0.09, "rev-vdW-DF2": -0.07, "RPBE": -0.07, "ωB97M-V": -0.09}, "agreement": "The slab's 4 methods with dispersion agree on the sign, and span 0.02 eV. RPBE, without dispersion, has the same sign as r²SCAN+rVV10."}], "states": {"about": "All of these are r²SCAN+rVV10's, unless a key names another method. An atom's number is its place in the cell, and a bonded neighbour is any atom within about 1.3 times the sum of the covalent radii, which at a saddle can be a mere contact. A slab's gap and edges are those of the whole thin slab at its k-points, surface states and underside included, so they aren't the material's own. Those points omit Γ, so they can overstate even the slab's gap, and serve only to compare states. The dipole is the whole cell's, and is positive where its positive end is on top.", "each": [{"state": "Y in the top atomic layer", "formula": "Al₇₉YN₈₀H₁₆", "forms_relaxed_by_dft": 1, "bonded_neighbours_Å": {"Y2": "N6 2.09, N22 2.21, N23 2.21, N14 2.94"}, "bader_charges_e": {"Y2": 2.0}, "gap_eV": {"r²SCAN+rVV10": 3.12, "HSE06-D3(BJ)": 3.71}, "band_edges_from_the_vacuum_eV": {"r²SCAN+rVV10": {"highest_filled": -5.09, "lowest_empty": -1.97}, "HSE06-D3(BJ)": {"highest_filled": -5.51, "lowest_empty": -1.8}}, "dipole_e_Å": 1.41, "positions_Å": "Y2 4.66 2.34 19.65; N6 4.66 4.38 19.18; N14 4.66 -0.55 19.12; N22 3.03 1.84 18.25; N23 6.29 1.84 18.25"}, {"state": "Y in the second atomic layer", "formula": "Al₇₉YN₈₀H₁₆", "forms_relaxed_by_dft": 1, "bonded_neighbours_Å": {"Y18": "N13 2.12, N14 2.12, N22 2.26, N46 2.29, N30 2.94"}, "bader_charges_e": {"Y18": 1.97}, "gap_eV": {"r²SCAN+rVV10": 2.95, "HSE06-D3(BJ)": 3.72}, "band_edges_from_the_vacuum_eV": {"r²SCAN+rVV10": {"highest_filled": -5.5, "lowest_empty": -2.54}, "HSE06-D3(BJ)": {"highest_filled": -6.01, "lowest_empty": -2.29}}, "dipole_e_Å": 0.95, "positions_Å": "N13 1.30 -0.88 19.42; N14 4.91 -0.88 19.42; Y18 3.10 -0.11 18.61; N22 3.10 2.13 18.35; N30 3.10 -3.04 18.26; N46 3.10 -0.63 16.38"}, {"state": "Y in the third atomic layer", "formula": "Al₇₉YN₈₀H₁₆", "forms_relaxed_by_dft": 1, "bonded_neighbours_Å": {"Y34": "N53 2.15, N54 2.15, N38 2.21, N22 2.32, N46 2.80"}, "bader_charges_e": {"Y34": 1.97}, "gap_eV": {"r²SCAN+rVV10": 3.31, "HSE06-D3(BJ)": 4.04}, "band_edges_from_the_vacuum_eV": {"r²SCAN+rVV10": {"highest_filled": -5.68, "lowest_empty": -2.37}, "HSE06-D3(BJ)": {"highest_filled": -6.15, "lowest_empty": -2.12}}, "dipole_e_Å": 1.1, "positions_Å": "N22 3.10 1.76 18.90; Y34 3.10 2.32 16.64; N38 3.10 4.53 16.48; N46 3.10 -0.48 16.54; N53 1.37 1.81 15.47; N54 4.84 1.81 15.47"}, {"state": "Y in the fourth atomic layer", "formula": "Al₇₉YN₈₀H₁₆", "forms_relaxed_by_dft": 1, "bonded_neighbours_Å": {"Y50": "N46 2.15, N47 2.15, N78 2.18, N54 2.22, N62 2.92"}, "bader_charges_e": {"Y50": 1.97}, "gap_eV": {"r²SCAN+rVV10": 3.23, "HSE06-D3(BJ)": 3.97}, "band_edges_from_the_vacuum_eV": {"r²SCAN+rVV10": {"highest_filled": -5.64, "lowest_empty": -2.41}, "HSE06-D3(BJ)": {"highest_filled": -6.13, "lowest_empty": -2.16}}, "dipole_e_Å": 0.93, "positions_Å": "N46 2.85 -0.73 16.65; N47 6.47 -0.73 16.65; Y50 4.66 -0.10 15.67; N54 4.66 2.12 15.59; N62 4.66 -3.01 15.60; N78 4.66 -0.68 13.57"}, {"state": "Y in the sixth atomic layer", "formula": "Al₇₉YN₈₀H₁₆", "forms_relaxed_by_dft": 1, "bonded_neighbours_Å": {"Y82": "N110 2.15, N77 2.16, N78 2.16, N86 2.21, N94 2.93"}, "bader_charges_e": {"Y82": 1.96}, "gap_eV": {"r²SCAN+rVV10": 3.42, "HSE06-D3(BJ)": 4.16}, "band_edges_from_the_vacuum_eV": {"r²SCAN+rVV10": {"highest_filled": -5.8, "lowest_empty": -2.38}, "HSE06-D3(BJ)": {"highest_filled": -6.28, "lowest_empty": -2.12}}, "dipole_e_Å": 0.94, "positions_Å": "N77 1.31 -0.71 13.96; N78 4.90 -0.71 13.96; Y82 3.10 -0.08 12.94; N86 3.10 2.12 12.90; N94 3.10 -3.01 12.91; N110 3.10 -0.69 10.88"}]}, "notes_on_the_results": {"doubts": ["The slab is bonded otherwise in the state “Y in the third atomic layer” than in “Y in the sixth atomic layer” (Y34–N46 formed), so the energy between them includes that rebuilding."]}, "run_times": ["r²SCAN+rVV10 relaxation in our DFT code, with the learned potential PET-MAD choosing the steps, 5 runs (176 atoms): 100 to 185 s each on 16 vCPUs (AMD EPYC, Intel Xeon).", "r²SCAN+rVV10 single point in our DFT code, with a search for lower electronic states, 5 runs (176 atoms): 137 to 403 s each on 16 vCPUs (AMD EPYC, Intel Xeon).", "rev-vdW-DF2 single point in our DFT code, with a search for lower electronic states, 5 runs (176 atoms): 68 to 198 s each on 16 vCPUs (AMD EPYC, AMD EPYC 9755, Intel Xeon, Intel Xeon 6975P-C).", "RPBE single point in our DFT code, with a search for lower electronic states, 5 runs (176 atoms): 88 to 165 s each on 16 vCPUs (AMD EPYC, AMD EPYC 9755, Intel Xeon).", "HSE06-D3(BJ) single point in our DFT code, with a search for lower electronic states, 5 runs (176 atoms): 533 to 1,539 s each on 16 vCPUs (AMD EPYC, AMD EPYC 9755, Intel Xeon).", "ωB97M-V single point in our DFT code, with a search for lower electronic states, 5 runs (176 atoms): 2,389 to 5,497 s each on 16 vCPUs (AMD EPYC, Intel Xeon)."]}